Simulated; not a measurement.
{"material": "YAs on ZnSe(001)", "family": "semiconductors under one contact", "design": {"semiconductor": "ZnSe", "face": "(001)", "contact": "YAs"}, "name": "YAs on ZnSe(001)", "semiconductor": "ZnSe", "semiconductor_face": "(001)", "contact": "YAs", "contact_structure": "rock salt", "contact_space_group": "Fm-3m", "spin": "none, so any magnetic order is left out", "terminating_element": null, "segregated_element": null, "method": "Periodic cells of alternating semiconductor and contact, each with two interfaces and its own orientation of the contact, which takes the strain. The learned potential PET-MAD chose each cell's endings and arrangement. Our DFT code then relaxed all but the semiconductor's middle in r²SCAN (PAW, 480 eV). A barrier joins r²SCAN's Fermi level to the bulk's HSE06 band edges through the electrostatic potential in that middle, with spin–orbit coupling in the valence edge. It and the interface energy are means of the cell's two interfaces. The interface energy is against the bulk semiconductor and the strained contact, whose strain energy is the learned potential's, at the chemical potentials given, which are in the middle of any range that is left free, and against the pure element for any added atoms. That with no reservoir has each cell at the potentials that favour it least, of those that the two crystals allow. A relaxation has settled once its forces are under 0.12 eV/Å and the next step promises under 0.03 eV, or once they are under 0.35 eV/Å and two steps have gained under 0.03 eV.", "check_against_measurements": {"summary": "The calculated electron barriers were compared with 84 published values, for cleanly laid metals and a few silicides on 16 semiconductors, and their difference between two semiconductors under one contact was 0.42 eV off (root mean square), or 0.38 eV without two partly finished cases. Diamond, SiC, GaN and ZnO were then set aside, as their barriers had been 0.6 to 1.2 eV off in separate checks of changing the contact, and on the other eleven it was 0.30 eV off, against 0.58 eV for predicting none, with barriers that were 0.16 eV too low on average, and nearly 0.4 eV on ZnS, ZnTe and CdTe. The difference between two contacts on one III–V crystal was worse than predicting none, and so was that between two nitrides or other such compounds on Si or Ge. On Ge, counting a later comparison, six of the seven contacts that were calculated under 0.35 eV measure 0.49 to 0.60. The ordered alloys, InAs, GaSb, AlSb, AlP, BP, BAs, BeTe, CdSe, the polar faces of CdS, compound contacts on any of these but Si and Ge, hole barriers, interface energies and the effect of changing the face are unchecked.", "properties": {"electron barrier": {"bar": "missed, with an error in a change of 0.42 eV, against a bar of 0.40 and 1.50 for predicting no change, once two partly finished cases are counted", "least_change_taken_as_resolved": "0.45 eV"}}, "failed": {"a barrier's change between two contacts on one III–V crystal": "an error in a change of 0.22 eV, against a bar of 0.40 and 0.17 for predicting no change", "a barrier's change between two nitrides or other such compounds on Si or Ge": "an error in a change of 0.36 eV, against a bar of 0.40 and 0.26 for predicting no change"}}, "notes": ["arsenic's chemical potential is against its layers as r²SCAN relaxed them, which lie much further apart than in grey arsenic", "every interface is clean and at 0 K; the search lets the outer 3 to 4 Å of each crystal mix, which for a reactive metal can take up most or all of the contact, as that may be only 11 Å thick", "the search is short and can miss the lowest arrangement, and the barriers have no image lowering or band bending", "the k-mesh is shifted to leave out the zone's centre, so states at a band's very edge aren't sampled; a negative barrier means that the Fermi level lies in the band, and its size is rough", "VASP supplied the band edges' small steps from the k-mesh to the true extrema, and the spin–orbit shift"], "caution": "Some of these results are doubtful; see the notes after them.", "electron_barrier_eV": 0.99, "hole_barrier_eV": 1.3, "hse06_band_gap_eV": 2.29, "interface_energy_J_per_m2": -0.62, "interface_energy_with_no_reservoir_J_per_m2": 1.16, "values_are": "means over the cells", "cells_without_a_result": 0, "barrier_standard_error_eV": 0.14, "barrier_standard_error_is": "from the 0.14 eV by which such a contact's cells usually scatter", "chemical_potentials_against_the_elements_eV": {"Zn": -0.85, "Se": -0.85, "Y": -1.83, "As": -1.83}, "cells": [{"contact_face": "(100)", "contact_strains_percent": [-2.7, -2.7], "area_angstrom2": 64.2, "formula": "As17Se38Y22Zn32", "electron_barrier_eV": 0.99, "hole_barrier_eV": 1.3, "interface_energy_J_per_m2": -0.62, "rough_electron_barriers_at_the_semiconductors_upper_and_lower_faces_from_the_field_in_its_middle_eV": [0.93, 1.05], "k_mesh": [4, 4, 1], "largest_force_eV_per_angstrom": 0.043, "relaxation_settled": true, "thickest_mixed_layer_angstrom": 3.0, "contact_atoms": 39, "contact_atoms_over_3.6_angstrom_from_the_semiconductors": 25, "structure_from_the_learned_potential": {"lattice_angstrom": [[8.015, 0.0, 0.0], [0.0, 8.015, 0.0], [3.939, 3.884, 40.19]], "species": ["Y", "Y", "As", "Y", "Y", "As", "As", "As", "Y", "Y", "As", "Se", "Y", "Se", "Y", "As", "Zn", "Se", "Y", "Se", "Se", "Zn", "Zn", "Zn", "Se", "Se", "Se", "Se", "Zn", "Zn", "Zn", "Zn", "Se", "Se", "Se", "Se", "Zn", "Zn", "Zn", "Zn", "Se", "Se", "Se", "Se", "Zn", "Zn", "Zn", "Zn", "Se", "Se", "Se", "Se", "Zn", "Zn", "Zn", "Zn", "Se", "Se", "Se", "Se", "Zn", "Zn", "Zn", "Zn", "Se", "Se", "Se", "Se", "Zn", "Zn", "Zn", "Zn", "Se", "Se", "Se", "Se", "Zn", "Zn", "Zn", "Zn", "Se", "Se", "Se", "Y", "Se", "Y", "Y", "As", "Y", "As", "Y", "As", "Se", "As", "Y", "As", "Y", "Y", "As", "As", "Y", "Y", "Y", "Y", "Y", "As", "As", "As", "As"], "cartesian_positions_angstrom": [[2.03, 4.11, -17.149], [2.028, 0.088, -17.139], [0.028, 2.1, -17.079], [6.031, 0.092, -17.106], [6.03, 4.108, -17.105], [4.02, 2.096, -17.081], [0.026, 6.108, -17.054], [4.024, 6.111, -17.046], [0.001, 2.124, -14.233], [4.066, 2.122, -14.16], [6.04, 4.104, -14.185], [2.015, 0.078, -14.186], [7.995, 6.088, -14.113], [2.024, 4.112, -14.151], [4.083, 6.085, -14.1], [6.053, 0.105, -14.106], [7.534, 3.211, -11.385], [3.757, 1.758, -11.42], [6.101, 0.364, -11.189], [7.945, 5.963, -11.204], [4.067, 6.06, -11.188], [3.987, 3.753, -10.222], [1.966, 6.278, -9.705], [6.08, 5.834, -9.49], [2.065, 4.096, -8.599], [1.954, 0.331, -8.579], [5.977, 3.688, -8.529], [6.016, 7.989, -8.421], [3.855, 8.04, -7.132], [0.069, 3.948, -7.082], [0.119, 7.986, -7.087], [3.963, 4.034, -7.011], [4.011, 6.06, -5.67], [4.002, 2.004, -5.659], [0.002, 5.97, -5.697], [0.001, 1.979, -5.663], [6.011, 2.004, -4.25], [6.011, 6.011, -4.25], [2.004, 2.004, -4.25], [2.004, 6.011, -4.25], [6.011, 4.007, -2.834], [6.011, 8.014, -2.834], [2.004, 4.007, -2.834], [2.004, 8.014, -2.834], [0.0, 8.014, -1.417], [0.0, 4.007, -1.417], [4.007, 8.014, -1.417], [4.007, 4.007, -1.417], [0.0, 2.004, 0.0], [0.0, 6.011, 0.0], [4.007, 2.004, 0.0], [4.007, 6.011, 0.0], [2.004, 6.011, 1.417], [2.004, 2.004, 1.417], [6.011, 6.011, 1.417], [6.011, 2.004, 1.417], [2.004, 8.014, 2.834], [2.004, 4.007, 2.834], [6.011, 8.014, 2.834], [6.011, 4.007, 2.834], [4.007, 4.007, 4.25], [4.007, 8.014, 4.25], [0.0, 4.007, 4.25], [0.0, 0.0, 4.25], [4.001, 6.002, 5.667], [4.03, 2.02, 5.666], [-0.035, 6.001, 5.682], [0.001, 2.006, 5.682], [2.025, 2.079, 7.056], [1.985, 5.959, 7.055], [6.017, 2.046, 7.11], [5.981, 5.99, 7.12], [2.186, 8.007, 8.377], [5.939, 0.016, 8.503], [1.949, 4.01, 8.553], [5.953, 4.011, 8.585], [0.115, 0.27, 9.476], [3.924, 3.794, 9.989], [7.962, 4.136, 10.015], [2.534, 7.554, 10.778], [0.216, 6.289, 11.278], [7.873, 2.019, 11.279], [3.645, 1.759, 11.423], [5.837, 0.024, 11.392], [4.094, 5.828, 11.434], [7.966, 2.029, 14.193], [7.968, 5.949, 14.217], [5.955, 7.998, 14.274], [3.949, 2.04, 14.269], [5.972, 3.983, 14.33], [3.962, 5.927, 14.294], [1.942, 3.992, 14.354], [1.956, 7.988, 14.377], [7.966, 1.971, 17.219], [5.965, 7.994, 17.204], [7.964, 5.998, 17.217], [5.968, 3.981, 17.222], [1.948, 3.982, 17.232], [3.955, 1.974, 17.238], [3.958, 5.993, 17.242], [1.952, 7.992, 17.276], [3.958, 1.98, 20.156], [3.96, 5.985, 20.146], [7.967, 1.98, 20.148], [7.966, 5.985, 20.143], [1.954, 3.983, 20.19], [1.954, 7.99, 20.189], [5.962, 3.982, 20.165], [5.962, 7.991, 20.164]]}, "structure_relaxed_in_r2scan": {"lattice_angstrom": [[8.015, 0.0, 0.0], [0.0, 8.015, 0.0], [3.946, 3.884, 40.226]], "species": ["Y", "Y", "As", "Y", "Y", "As", "As", "As", "Y", "Y", "As", "Se", "Y", "Se", "Y", "As", "Zn", "Se", "Y", "Se", "Se", "Zn", "Zn", "Zn", "Se", "Se", "Se", "Se", "Zn", "Zn", "Zn", "Zn", "Se", "Se", "Se", "Se", "Zn", "Zn", "Zn", "Zn", "Se", "Se", "Se", "Se", "Zn", "Zn", "Zn", "Zn", "Se", "Se", "Se", "Se", "Zn", "Zn", "Zn", "Zn", "Se", "Se", "Se", "Se", "Zn", "Zn", "Zn", "Zn", "Se", "Se", "Se", "Se", "Zn", "Zn", "Zn", "Zn", "Se", "Se", "Se", "Se", "Zn", "Zn", "Zn", "Zn", "Se", "Se", "Se", "Y", "Se", "Y", "Y", "As", "Y", "As", "Y", "As", "Se", "As", "Y", "As", "Y", "Y", "As", "As", "Y", "Y", "Y", "Y", "Y", "As", "As", "As", "As"], "cartesian_positions_angstrom": [[2.026, 4.107, -17.175], [2.025, 0.086, -17.171], [0.024, 2.095, -17.103], [6.024, 0.089, -17.14], [6.026, 4.105, -17.125], [4.017, 2.094, -17.09], [0.022, 6.106, -17.072], [4.02, 6.107, -17.048], [-0.007, 2.12, -14.29], [4.051, 2.116, -14.191], [6.036, 4.1, -14.145], [2.001, 0.083, -14.176], [7.993, 6.096, -14.168], [2.01, 4.104, -14.133], [4.063, 6.086, -14.133], [6.047, 0.109, -14.097], [7.495, 3.298, -11.433], [3.748, 1.77, -11.42], [6.1, 0.418, -11.193], [7.95, 5.983, -11.213], [4.067, 6.063, -11.183], [3.977, 3.762, -10.233], [1.97, 6.279, -9.712], [6.091, 5.86, -9.494], [2.062, 4.096, -8.59], [1.957, 0.324, -8.565], [5.98, 3.719, -8.522], [6.024, 8.012, -8.416], [3.864, 8.043, -7.134], [0.064, 3.943, -7.087], [0.121, 7.978, -7.083], [3.963, 4.042, -7.012], [4.009, 6.061, -5.665], [4.003, 2.009, -5.657], [0.004, 5.963, -5.692], [0.001, 1.977, -5.659], [6.011, 2.004, -4.25], [6.011, 6.011, -4.25], [2.004, 2.004, -4.25], [2.004, 6.011, -4.25], [6.011, 4.007, -2.834], [6.011, 8.014, -2.834], [2.004, 4.007, -2.834], [2.004, 8.014, -2.834], [0.0, 8.014, -1.417], [0.0, 4.007, -1.417], [4.007, 8.014, -1.417], [4.007, 4.007, -1.417], [0.0, 2.004, 0.0], [0.0, 6.011, 0.0], [4.007, 2.004, 0.0], [4.007, 6.011, 0.0], [2.004, 6.011, 1.417], [2.004, 2.004, 1.417], [6.011, 6.011, 1.417], [6.011, 2.004, 1.417], [2.004, 8.014, 2.834], [2.004, 4.007, 2.834], [6.011, 8.014, 2.834], [6.011, 4.007, 2.834], [4.007, 4.007, 4.25], [4.007, 8.014, 4.25], [0.0, 4.007, 4.25], [0.0, 0.0, 4.25], [4.006, 6.002, 5.663], [4.033, 2.019, 5.661], [-0.032, 6.0, 5.677], [0.003, 2.008, 5.676], [2.028, 2.086, 7.056], [1.987, 5.952, 7.056], [6.022, 2.047, 7.115], [5.984, 5.991, 7.126], [2.189, 8.009, 8.366], [5.94, 0.017, 8.493], [1.951, 4.009, 8.552], [5.96, 4.011, 8.582], [0.116, 0.251, 9.461], [3.928, 3.803, 9.992], [7.962, 4.122, 10.038], [2.545, 7.58, 10.784], [0.218, 6.29, 11.266], [7.906, 1.99, 11.274], [3.662, 1.77, 11.415], [5.839, 0.02, 11.405], [4.079, 5.838, 11.427], [7.965, 2.025, 14.23], [7.967, 5.946, 14.253], [5.956, 7.991, 14.271], [3.95, 2.033, 14.294], [5.97, 3.98, 14.286], [3.962, 5.923, 14.318], [1.942, 3.986, 14.317], [1.957, 7.983, 14.349], [7.97, 1.965, 17.224], [5.967, 7.988, 17.228], [7.968, 5.991, 17.223], [5.969, 3.976, 17.217], [1.952, 3.977, 17.23], [3.959, 1.968, 17.242], [3.961, 5.988, 17.249], [1.955, 7.986, 17.28], [3.961, 1.974, 20.165], [3.962, 5.98, 20.153], [7.97, 1.974, 20.158], [7.969, 5.98, 20.153], [1.957, 3.977, 20.196], [1.958, 7.985, 20.204], [5.966, 3.976, 20.17], [5.966, 7.986, 20.181]]}}], "notes_on_the_results": {"notes": ["in cell 1 the two interfaces together are rich in the semiconductor's anions, as the search could choose among a face's endings and add atoms; a real contact with fewer to draw on could have another barrier", "in its cell the two crystals have mixed, so the interface isn't abrupt: the barrier there is that of the mixed layer found, and not of the contact's own crystal and face, and the interface energy includes the heat of that reaction, as far as this thin cell and short search let it go", "the search could add or remove atoms at the chemical potentials given, as if from a reservoir, and the interface energy includes what that gained; had the two crystals been their only source, with pure elements left over, the same cells would give 1.16 J/m², or less if those elements reacted in turn", "the calculated gap is 0.2 to 0.4 eV narrower than the measured one"]}, "run_times": ["structure search with the learned potential PET-MAD, 3 runs (109 to 157 atoms): 718 to 814 s each on 16 vCPUs (AMD EPYC).", "r²SCAN relaxation in our DFT code (109 atoms): 191 s on 16 vCPUs (AMD EPYC).", "r²SCAN single point in our DFT code (109 atoms): 564 s on 16 vCPUs (AMD EPYC)."]}